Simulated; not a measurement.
{"formula": "CaMgTi2O6", "space_group": "R3", "property": "spontaneous polarisation and its reversal", "method": {"name": "r²SCAN, by the Berry phase along a path from a relaxed non-polar structure, at 0 K", "program": "The DFT code, with our own scripts for that structure, the path, the branch and the barrier", "known_error": "The error of these figures isn't known, since our tests against measurement counted no such run."}, "notes": ["Of four far references that were found, DFT was given only the two that a learned potential, PET-OMat, chose after relaxing each itself. No value here is the potential's.", "References were sought only in the crystal's primitive cell. An antipolar order that needs a larger cell wasn't tried, and could lie far lower, even below the crystal.", "The search can miss a real ferroelectric, as in our tests it did NaNO₂, which reverses by turning its groups.", "The remaining notes are on the crystal's structure and ground state.", "In a wide-gap oxide of Ti, V, Nb, Ta, Mo or W, the gap in r²SCAN is typically 0 to 15% below the measured edge of absorption, by our tests."], "caution": "Some of these results are doubtful; see the notes after them.", "structure": {"cell": {"a": 5.182, "c": 14.279}, "sites": [["Ca", "3a", 0, 0, 0], ["Mg", "3a", 0, 0, 0.2767], ["Ti", "3a", 0, 0, 0.487], ["Ti", "3a", 0, 0, 0.7812], ["O", "9b", 0.0156, 0.4181, 0.0527], ["O", "9b", 0.0248, 0.6805, 0.5417]], "relaxed_in": "r²SCAN", "starting_structure": "a calculated one, made by putting other elements into a structure from the Materials Project or the Crystallography Open Database and relaxing it with the learned potential PET-OMat"}, "values": {"spontaneous_polarisation_μC_per_cm2": null, "switching_barrier_upper_bound_meV_per_atom": null, "polar_well_depth_upper_bound_meV_per_atom": null, "ideal_switching_field_upper_bound_MV_per_cm": null}, "ground_state": {"method": "r²SCAN", "program": "dft", "energy_above_hull_meV_per_atom": 33, "magnetic_order": "none"}, "notes_on_the_results": {"notes": ["This run failed a check, so its figures are only in these notes, as calculated, and aren't given as values. The route that was found is so long and so high that it says little of the crystal's own polarisation.", "The polarisation came out as 7.3 μC/cm², along +c. The polarisation is the change from the reference, a non-polar structure halfway to the reversed crystal, on the one branch that the Berry phase follows over 10 points of a path from there to the crystal, which are interpolated and not relaxed. It is the charge that this route carries, and one that moves other atoms, or turns whole molecules, can give another size or the opposite sign.", "Relaxed with its symmetry held, the reference has space group C2/m, and came out 477 meV per atom above the crystal.", "With its own axes and origin, it has a = 7.937 Å, b = 6.16 Å, c = 5.35 Å and beta = 119.85°, with Ca at 2a (0, 0, 0), Mg at 2c (0, 0, 0.5), Ti at 2b (0, 0.5, 0), Ti at 2d (0, 0.5, 0.5), O at 4i (0.2649, 0, 0.5459) and O at 8j (0.0754, 0.285, 0.8063).", "From the reference to the crystal, the crystal's sites move along the polarisation by Ca +0.52, Mg −0.29, Ti1 +0.33, Ti2 −0.23, O1 −0.06 and O2 +0.06 Å, measured from the mean of the O atoms. The largest shift in any direction is 1.52 Å, of Mg.", "Barrier to reversal: at most 525 meV per atom, at 60% of the way from the crystal to the reference. The points between the two are interpolated and not relaxed, so the hump may be far smaller or absent on a better path, and another route could be easier. Without the hump, the barrier would be the reference's own height.", "No switching field is given, since the polarisation, as interpolated over 8 even steps, grows only slowly along part of the path, or falls there.", "The path has a gap at every point that was calculated, and the reference's is 1.13 eV.", "Another reference, in space group C2/m, lies 477 meV per atom above the crystal. Its unrelaxed path's barrier is 569 meV per atom. It gives the same polarisation.", "The search found only far references, which take a large shear, or a shift of over 1.2 Å for some atom or 0.56 Å as a root mean square. A real crystal may well not switch by so long a route.", "A path with a barrier of over 300 meV per atom doesn't show that a field could reverse the crystal."]}, "run_times": {"this_property": ["The learned potential PET-OMat, screening of polarisation-switching paths (10 atoms, 4 paths): 24 s on 4 vCPUs (Intel Xeon).", "r²SCAN relaxation, 5 runs (10 atoms): from 7 s (100 k-points, 3 steps) to 18 s (100 k-points, 11 steps) on 16 vCPUs, summing to 67 s.", "r²SCAN single point (10 atoms, 320 k-points): 25 s on 4 vCPUs (Intel Xeon).", "r²SCAN single point with band energies (10 atoms, 100 k-points, bands at 294 k-points): 12 s on 16 vCPUs (Intel Xeon).", "r²SCAN single point with band energies, 4 runs (10 atoms): from 16 s (80 k-points, bands at 25 k-points) to 35 s (80 k-points, bands at 167 k-points) on 4 vCPUs (Intel Xeon), summing to 92 s.", "r²SCAN single point with Berry-phase polarisation, 18 runs (10 atoms, 9×9×9 k-mesh): 8 to 35 s each on 16 vCPUs, summing to 4.8 min.", "r²SCAN single point with Berry-phase polarisation (10 atoms, 9×9×9 k-mesh): 43 s on 4 vCPUs (Intel Xeon).", "Together these used 1.8 vCPU-hours."]}}